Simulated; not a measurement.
{"formula": "CsZnPS4", "space_group": "P2_1/m", "property": "orbital make-up of the electronic states", "method": {"name": "r²SCAN+rVV10, with Löwdin's projections of the states", "program": "our DFT code", "known_error": "In our tests on 61 crystals, our DFT code and VASP agreed within 0.05 eV on a centre and 1 point on a share nine times in ten, but another choice of orbitals often changes a share by 10 to 60% of itself, and typically moves a centre by 0.1 eV, or by 0.3 for an early metal's d and 0.7 for a metal's p."}, "notes": ["Our DFT code projects the states on free atoms' orbitals, made orthogonal by Löwdin's method, and our own script averages over energy, so counts and shares are approximate.", "A shell's centre is the mean energy of the middle 80% of its filled states, over all its element's atoms, and its marks are the means around their 10% and 90% points. Its count includes its share of the bonds, so a formally empty shell has one too.", "In our tests against measurement (in arXiv:1505.05245 and arXiv:2007.11150), r²SCAN put the d states of Zn and Cd 1.6 to 3.2 eV too high.", "Energies are from the valence-band top, and states are counted down to −17 eV. A shell may have gaps between its marks, so its centre is a mean and needn't be a level. Weight in a distant band can pull a mark far out, and the centre too.", "The shares of the highest filled and the lowest empty state are means over any states that are degenerate with them. Those within 0.3 eV can differ, since a flatter band nearby can outweigh that state.", "The empty d shell of Cs isn't projected on, so the other atoms' shares take in part of that weight.", "These states are calculated without spin–orbit coupling, which would split Cs 5p.", "The remaining notes are on the crystal's structure and ground state.", "The gap in r²SCAN+rVV10 is typically 20 to 30% too narrow, by our tests."], "caution": "Some of these results are doubtful; see the notes after them.", "structure": {"cell": {"a": 5.825, "b": 7.275, "c": 9.285, "beta": 108.27}, "sites": [["Cs", "2e", 0.2058, 0.25, 0.3829], ["Zn", "2e", 0.6537, 0.25, 0.822], ["P", "2e", 0.1458, 0.25, 0.7963], ["S", "2e", 0.8272, 0.25, 0.6179], ["S", "2e", 1.0389, 0.25, 0.986], ["S", "4f", 0.3528, 0.0252, 0.786]], "relaxed_in": "r²SCAN+rVV10", "starting_structure": "a calculated one from the Alexandria database"}, "values": {"filled_shells": {"Cs 5p": {"electrons_per_atom": 6.0, "centre_eV": -7.94, "lower_mark_eV": -8.2, "upper_mark_eV": -7.5}, "Zn 3d": {"electrons_per_atom": 10.0, "centre_eV": -6.37, "lower_mark_eV": -6.6, "upper_mark_eV": -5.5}, "P 3p": {"electrons_per_atom": 2.8, "centre_eV": null, "lower_mark_eV": null, "upper_mark_eV": -4.6}, "S 3p": {"electrons_per_atom": 4.8, "centre_eV": -2.49, "lower_mark_eV": -6.0, "upper_mark_eV": -0.7}}, "shares_within_0.3_eV_of_the_valence_band_top_percent": {"S 3p": 97, "Zn 3d": 1, "P 3p": 1, "the rest": 2}, "shares_within_0.3_eV_of_the_conduction_band_bottom_percent": {"S 3p": 48, "P 3p": 2, "the rest": 50}, "shares_of_the_highest_filled_state_percent": {"S 3p": 98, "the rest": 1}, "shares_of_the_lowest_empty_state_percent": {"S 3p": 47, "P 3p": 3, "the rest": 51}}, "ground_state": {"method": "r²SCAN+rVV10", "program": "our DFT code", "energy_above_hull_meV_per_atom": 52, "magnetic_order": "none"}, "notes_on_the_results": {"notes": ["Part of P 3p lies far down, among the s bands, which pull its lower mark down to −13.2 eV, and can pull its centre too, which comes out at −7.93 eV, so neither is given as a value.", "The highest energy at which Cs 5p holds most of the states is −7.61 eV, and the next band begins 0.95 eV above that.", "The rest of the states lies in shells that aren't named, such as most elements' outer s, or in no orbital, as between the atoms. At the conduction-band bottom it is so large that the named shells are a poor description. Most metals' empty p shells aren't projected on, so their neighbours' counts and shares take in part of that weight."]}, "run_times": {"this_property": ["Our DFT code, r²SCAN+rVV10 single point with density of states (14 atoms, 60 k-points, 560-point k-mesh for the density of states): 54 s on 16 vCPUs (Intel Xeon)."]}}